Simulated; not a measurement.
{"formula": "LaSi3N5", "space_group": "P2_12_12_1", "property": "barrier to an ion's migration", "of": {"ion": "La", "charge": 3, "mechanism": "vacancy", "path": "the easiest"}, "method": {"name": "HSE06 in a supercell, on paths from nudged elastic bands in the learned potential PET-MAD", "program": "The DFT code, with UPET 0.3.1 and ASE 3.30 for the paths", "known_error": "In our tests on 21 barriers of charged defects in insulators, nearly all of them vacancies, HSE06 missed the measured one by 0.16 eV on average and was too low in 17, where r²SCAN missed by 0.13 eV; none of those had a charge of over 2, for which supercells err more; the highest of those barriers is about 2.7 eV."}, "notes": ["The barrier is the least energy, above the lowest form of one isolated vacancy, at which the hops that were found join into an endless path. The energy to make the vacancy, its binding to other defects, and zero-point motion are left out.", "The supercell has 72 atoms and repeats every 9.2 Å, with the crystal's lattice held. The vacancy is made by removing La³⁺, against a uniform background charge, so no polaron goes with it. A real vacancy may take a lower charge than that. The lattice is r²SCAN's, and HSE06's own could give another barrier. The potential has no notion of charge, so its own energies may be those of another charge.", "The potential's own figures and the size corrections come from structures that the learned potential PET-MAD relaxed and DFT didn't. The potential was trained on r²SCAN, and has no notion of charge.", "Each energy has its own size correction, for the strain between the defect and its periodic copies, which the potential finds in a cell of 288 atoms. By a sum over point charges, the charge's interaction with its copies makes the barrier too high by about 2.9 eV divided by the static permittivity, which wasn't calculated.", "HSE06 samples the supercell's whole zone with one special k-point.", "Fixed settings of the search for hops, unless a run says otherwise: BFGS relaxes the defect's forms to 0.015 eV/Å or for 150 steps, whichever comes first. Each hop is first relaxed halfway along, in up to 5 of the roomiest ways past the atoms in between. Only hops that may bear on a barrier, and a few more, get a band, by one of those ways. Another way gets one only if its middle lies below that band's top, so a lower way can be missed. A band starts with 5 to 9 images between its ends, and has springs of 1 eV/Å² and the improved tangent. FIRE moves it to 0.3 eV/Å or for 25 steps, and then, with its top image climbing and looser limits for the others, to 0.04 eV/Å or for 80 steps. A band that passes a resting place is split there. A top image that hasn't settled is then moved on its own, by BFGS. A hop is given up if its ends relax to other places, if over 0.12 eV/Å is left on its top image, or if an atom jumps over 2.2 Å between images. In a larger cell BFGS relaxes each form and saddle to 0.01 eV/Å or for 110 steps, with a saddle kept from moving along its unstable mode, or along its band if none is found. It counts as lost there if its fastest atom's distance to one of its 4 nearest neighbours changes by over 0.3 Å. Any band still running 120 minutes into the search is stopped, and so is any relaxation at 180 minutes.", "Fixed settings of the denser bands in PET-MAD: up to 12 hops that still have no saddle, and may decide the easiest path or the barrier that was asked for, get such bands from two starts, and keep the lower. Those have 7 to 35 images between their ends, whatever number the run has set, and springs of 5 eV/Å². FIRE moves them whole for up to 250 steps, and only then do their top images climb, by BFGS. They are given up 220 minutes into the search, and in this potential the search's other two limits on time are 180 minutes longer than usual.", "Fixed settings of DFT's correction of a hop: it takes up to 10 quasi-Newton steps, which start from the potential's force constants and move no atom over 0.2 Å. They end once the next is predicted to change the energy by under 0.02 eV, or 0.06 after the last that is allowed, and that change is added. A saddle whose first forces reach 0.15 eV/Å (rms) is also tested by a step off it, if any step is left. HSE06 takes its own such steps after the semilocal functional's, from that one's geometry and force constants wherever it has settled the cell.", "The remaining notes are on the crystal's structure and ground state.", "The gap in r²SCAN is typically 20 to 30% too narrow, by our tests."], "caution": "Some of these results are doubtful; see the notes after them.", "values": {"barrier_eV": 3.11, "path_crosses_the_crystal": "along b", "hops_calculated_in_DFT": [{"between": "two La sites", "length_Å": 4.34, "saddle_above_the_lowest_form_eV": 3.11}], "neighbours_of_the_moving_ion": {"at_the_limiting_saddle": "2 N at 2.16 to 2.27 Å, 3 more N at 2.56 to 2.84 Å and 6 Si at 2.85 to 3.25 Å", "nearest_other_atom_there": "N at 2.86 Å", "nearest_N_there_had_they_not_moved": "1.86 Å", "nearest_N_when_it_is_on_its_lattice_site": "4 at 2.43 to 2.71 Å"}, "size_correction_in_the_barrier_eV": -0.08, "by_the_learned_potential_alone": {"barrier_eV": 3.25, "energies_along_the_limiting_hop_without_size_correction_eV": [0.03, 0.43, 1.24, 2.01, 2.65, 3.13, 3.33, 2.34, 1.11, 0.37, 0.0], "limiting_hop_bows_by_Å": 0.8}}, "structure": {"cell": {"a": 4.813, "b": 7.849, "c": 11.308}, "sites": [["La", "4a", 0.0033, 0.0592, 0.1686], ["Si", "4a", 0.0092, 0.1624, 0.8404], ["Si", "4a", 0.0194, 0.2935, 0.5834], ["Si", "4a", 0.0184, 0.4676, 0.0414], ["N", "4a", 0.0387, 0.3421, 0.9218], ["N", "4a", 0.158, 0.2071, 0.7068], ["N", "4a", 0.1673, 0.3896, 0.1667], ["N", "4a", 0.1793, 0.9826, 0.9081], ["N", "4a", 0.1963, 0.6517, 0.9924]], "relaxed_in": "r²SCAN", "starting_structure": "a calculated one from the Materials Project"}, "ground_state": {"method": "r²SCAN", "program": "dft", "energy_above_hull_meV_per_atom": 0, "magnetic_order": "none"}, "notes_on_the_results": {"notes": ["For comparison, r²SCAN by the DFT code puts the limiting saddle 3.28 eV above the same form of the vacancy, with the same correction for the cell's size, where HSE06 has 3.11.", "On the vacancy and the saddle as r²SCAN had relaxed them, HSE06 found forces of 0.06 and 0.07 eV/Å (rms), for which the change from relaxing, under 0.02 eV, was only estimated.", "The potential's own barrier is rough, as any over 3 eV is, since a potential learns few cells that are so squeezed.", "In the supercell the potential has 3.33 eV for the saddle that limits its own easiest path, and on the same structures, with no atom moved, a second potential, PET-OMat, has 3.17 eV.", "The search follows a limited number of forms and hops, and can miss a lower path. Of 5 candidate hops, 1 was followed to a saddle."]}, "run_times": {"this_property": ["HSE06 single point, 3 runs: from 21 s (71 atoms, 1 k-point, charged cell) to 22 s (36 atoms, 8 k-points) on 16 vCPUs (AMD EPYC), summing to 64 s.", "r²SCAN single point, 8 runs: from 9 s (36 atoms, 8 k-points) to 17 s (71 atoms, 1 k-point, charged cell) on 4 vCPUs (AMD EPYC), summing to 1.9 min.", "The learned potential PET-MAD, relaxations and nudged elastic bands for a vacancy's hops, then single points of the smaller cell in PET-OMat (71 atoms, at least 1 path, minima and saddles relaxed again with 287 atoms): 4.1 min on 16 vCPUs (AMD EPYC).", "The learned potential PET-MAD, finite-difference Hessian to precondition DFT's steps, 2 runs (71 atoms): 53 to 62 s each on 4 vCPUs (Intel Xeon).", "Together these used 98 vCPU-minutes."]}}